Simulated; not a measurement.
{"defect": "interstitial F", "place": "0.6 Å into the amorphous Si₄O₅N₂ from interface 2, Si(001) under Si₄O₅N₂", "stack": "Si₄O₅N₂ on Si(001)", "series": ["an interstitial at one place by the interface (at atom O121) in a stack of Si₄O₅N₂ on Si(001), by its element"], "model": "The clean cell has 236 atoms and is 11.5 × 11.5 Å in the plane. It repeats 18 Å of Si and 11 Å of amorphous Si₄O₅N₂, with no vacuum. In the plane the Si has r²SCAN's lattice constant (a = 5.444 Å). The film is one small, fully bonded network of about 2.4 g/cm³, which stands in for the glass. The channel's atoms with one, two and three bonds to O or N number 4, 4 and 1 at interface 1, and 4, 5 and 3 at interface 2. The cell is one of 48 networks that were annealed by switching bonds under a model of springs, with six H atoms on chosen sorts of site. The learned potential PET-MAD relaxed the lowest, and r²SCAN chose among eight for a low energy, a clean gap, a small field in the channel and a usual density. The cell was aged until 47 anneals and pushes with PET-MAD proposed nothing that r²SCAN put 0.01 eV lower. r²SCAN then relaxed its atoms and its period. A real interface has many local structures, and this is only one.", "method": "Plane-wave PAW DFT in our DFT code, with waves that fade out about a cutoff of 510 eV and end at 561, the one k-point (¼, ¼, ¼) and 0.01 eV of Gaussian smearing. The meta-GGA r²SCAN and the screened hybrid HSE06 each relaxed all the atoms, at a fixed lattice. The learned potential PET-MAD, which knows no charge, relaxed 82 starts near this site and proposed 32 forms. Rough neutral single points, and then the relaxed states' orbitals, suggested which charges could be stable with the Fermi level between about -1.6 and 2.7 eV on HSE06's scale below. No charge past ±4 was tried, nor past ±2 in a cell that differs from the clean one only by an O atom or an added H. r²SCAN relaxed the likeliest forms, and some that were built by rule, with the charge +1, 0 or −1. In each charge that it held, it also relaxed any new form among the lowest two that another learned potential found from those forms and 32 or more distortions. That search had two rounds, whose starts and forms are counted together, repeats included. The second had more and other distortions, and handed up to twice as many forms to r²SCAN. HSE06 relaxed the lowest of them and further starts, with the charge +1, 0 or −1. Each charge's lowest state was then solved again, in every functional, with a free spin and a search for lower electronic states. A charge counts only if it stays at the defect. Its periodic images are removed by this study's own solution of Komsa and Pasquarello's model, with a Gaussian charge and a fitted dipole between layers of calculated permittivity, lined up at the far atoms. As a check, HSE06 relaxed each state again in a cell of twice the area, without that search. A layer's band edges are calculated apart, in the same functional on a k-mesh, and lined up by the potential at its inner atoms. They are the bulk material's, and lack a thin layer's confinement, though a monolayer's are those of the lone sheet. A crystal's have r²SCAN's shift from spin–orbit coupling, which nothing else has, and a glass's lie in the tails of its bands. No energy has vibrations or temperature.", "known_errors": "Against 10 measured levels of dangling bonds at Si and SiC under SiO₂, HSE06 was 0.58 eV off on average (28% of the gap). That failed our check, as it did no better between like cases than predicting no change. On Si its +1/0 levels were on average 0.31 eV too low (28%), and its 0/−1 levels 0.13 eV too high (12%). On SiC those of a C adatom over a second-layer C, which may not be the measured centre, were 2.01 eV too high (62%). Against 46 measured levels of main-group defects in bulk crystals, placed in the middle of such stacks' channels, HSE06 gave a value for 43, and was 0.13 eV off on average (7% of the gap). That missed our marks, but beat predicting no change between like cases. Against 24 measured levels of transition metals placed likewise, HSE06 was 0.18 eV off on average (13% of the gap). That passed our check. Against 9 measured levels in insulators, which are less surely assigned, HSE06 gave a value for 7, and was 0.54 eV off on average (8% of the insulator's calculated gap), mostly too low. That missed our marks, but beat predicting no change between like cases. Against 36 measured valence offsets at insulators, HSE06 was 0.73 eV off on average (36% of their size), mostly too low. That missed our marks, but beat predicting no change between like cases. HSE06's isotropic hyperfine couplings were a median of 22% from 9 measured ones. That missed our marks, but beat predicting no change between like cases. A 4×4 k-mesh moved r²SCAN's formation energies of seven defects by up to 0.03 eV (about 1%) in a stack on Si that is 12 Å wide, and a Si vacancy's by 0.18 eV (about 5%) in one of 11 Å. The search for forms had one round unless the method says two, and it can miss a lower one, above all in a glass. After one round, a harder search put some charge over 0.1 eV lower in r²SCAN in 18 of 70 random defects, by 0.55 eV on average (19% of those formation energies) and up to 1.3. After two, a third round did so in 8 of 50 others, by 0.47 eV on average (23% of those formation energies) and up to 1.0. A state with fewer than two unpaired electrons had our DFT code's light search for lower electronic states, and its standard one lowered none of 180 such states. In 139 defects, VASP's r²SCAN levels on the same structures differed by 0.02 eV on average (0.8% of the first layer's HSE06 gap).", "notes": ["In HSE06 these atoms have left their sites in the clean stack, by up to 2.4 Å: in charge +1, 0 and −1, O121. The energies and levels of such a charge include that rearrangement.", "In HSE06's charge 0 the defect's rebonding has left Si12 short of a bond, about 5 Å away and 2.3 Å into the Si from interface 2, Si(001) under Si₄O₅N₂. In charge 0 an unpaired electron is centred there. A carrier on such an atom counts as staying at the defect, but the place given and the model of the images don't follow it there. ", "In HSE06's charge −1 the added atom has pushed one of the stack's own over 2 Å away. The place given is the added atom's, and the trap may lie several Å from it.", "The defect may have further levels in its own layer's wider gap, since a charge whose orbital lies in the bands of Si can't be kept on it here.", "At a level outside the gap of Si, one of the two charges would in time give its carrier to those bands. It stays at the defect here, since this thin cell's gap is wider or its own atoms hold it."], "conventions": "Edges, levels and orbitals count from each functional's own valence edge of Si, where that layer comes nearest to the defect. A formation energy has the Fermi level there, and exchanges atoms with F₂ molecules. Atoms keep their numbers in the clean stack. The near atoms' places count from the defect's centre, with z across the layers. Each is at its periodic image nearest that, so a bond may cross the cell's edge. An IAO charge is an atom's charge in our DFT code's intrinsic atomic orbitals. A distortion includes any shift of whole layers against each other, which so small a cell can exaggerate.", "band_edges_eV": {"HSE06": {"Si": {"valence": 0.0, "conduction": 1.13}, "amorphous Si₄O₅N₂": {"valence": -2.23, "conduction": 3.77}}, "HISS": {"Si": {"valence": 0.0, "conduction": 1.41}, "amorphous Si₄O₅N₂": {"valence": -2.57, "conduction": 4.3}}, "TASK": {"Si": {"valence": 0.0, "conduction": 1.0}, "amorphous Si₄O₅N₂": {"valence": -2.15, "conduction": 4.47}}, "r²SCAN": {"Si": {"valence": 0.0, "conduction": 0.76}, "amorphous Si₄O₅N₂": {"valence": -1.83, "conduction": 3.21}}, "G₀W₀ from HSE06, in the bulk crystal, on HSE06's scale, with no like correction to the defect's levels": {"known_error": "G₀W₀'s edges aren't shown to be better than the hybrids'. It has no vertex terms or vibrations, its gap of Si is 1.41 eV, or 26% over the 1.12 measured at room temperature, and a start from r²SCAN made seven crystals' gaps 6 to 15% narrower.", "Si": {"valence": -0.55, "conduction": 0.86}}}, "lowest held charges as the Fermi level rises through the gap of Si": {"HSE06": ["+1", "0"], "HISS": ["+1", "0"], "TASK": ["+1", "0"], "r²SCAN": ["+1", "0"]}, "charge_transition_levels": [{"charges": "+1/0", "eV": {"HSE06": 0.68, "HISS": 0.84, "TASK": 0.3, "r²SCAN": 0.36}, "against Si": {"in the gap": ["HSE06", "HISS", "TASK", "r²SCAN"]}, "in_HSE06": {"both_charges_can_be_the_lowest": true, "note": "The two charges differ in their bonds, so the distortion and any relaxation energy include that rebonding, which may have a barrier.", "from the edges of Si, eV": {"over_valence": 0.68, "under_conduction": 0.45}, "from the edges of amorphous Si₄O₅N₂, eV": {"over_valence": 2.91, "under_conduction": 3.09}, "at the fixed atoms of charge 0": {"vertical_level_eV": 0.48, "relaxation_energy_eV": 0.2}, "eV in a cell of twice the area": 0.8}}, {"charges": "0/−1", "eV": {"HSE06": 1.13, "HISS": 1.45, "TASK": 1.04, "r²SCAN": 0.87}, "against Si": {"over the conduction edge": ["HSE06", "HISS", "TASK", "r²SCAN"]}, "in_HSE06": {"both_charges_can_be_the_lowest": true, "mass_weighted_distortion_angstrom_root_u": 17.3, "note": "The two charges differ in their bonds, so the distortion and any relaxation energy include that rebonding, which may have a barrier.", "from the edges of Si, eV": {"over_valence": 1.13, "under_conduction": 0.0}, "from the edges of amorphous Si₄O₅N₂, eV": {"over_valence": 3.36, "under_conduction": 2.64}, "eV in a cell of twice the area": 1.13}}], "U = E(q+1) + E(q−1) − 2E(q), in eV, by q": {"0": {"HSE06": 0.45, "HISS": 0.61, "TASK": 0.74, "r²SCAN": 0.52}}, "charge_states": [{"charge": "+1", "formation_energy_eV": {"HSE06": -4.04, "HISS": -4.49, "r²SCAN": -4.0}, "in_HSE06": {"net_spin_moment_mu_B": 0, "atoms": [{"atom": "F237", "bonds_angstrom": {"Si3": 1.576}, "iao_charge": -0.52}, {"atom": "Si3", "bonds_angstrom": {"F237": 1.576, "O232": 1.587, "O120": 1.717, "Si2": 2.286}, "bond_angles_degrees": [98.7, 103.1, 106.9, 109.7, 116.2, 121.9], "iao_charge": 1.43, "iao_charge_in_the_clean_stack": 1.41}, {"atom": "O121", "bonds_angstrom": {"Si14": 1.615, "Si6": 1.649}, "bond_angles_degrees": [153.0], "iao_charge": -0.89, "iao_charge_in_the_clean_stack": -0.89}, {"atom": "Si6", "bonds_angstrom": {"O121": 1.649, "N142": 1.728, "Si156": 2.243, "Si15": 2.311}, "bond_angles_degrees": [99.8, 100.8, 111.2, 111.7, 112.4, 118.9], "iao_charge": 0.81, "iao_charge_in_the_clean_stack": 0.31}, {"atom": "Si14", "bonds_angstrom": {"O121": 1.615, "O120": 1.802, "Si26": 2.315, "Si23": 2.322}, "bond_angles_degrees": [104.1, 104.3, 107.3, 108.2, 113.3, 119.1], "iao_charge": 0.95, "iao_charge_in_the_clean_stack": 0.51}], "new_bonds_angstrom": {"Si3–F237": 1.58, "Si6–O121": 1.65, "Si14–O120": 1.8}, "broken_bonds_angstrom": {"Si3–O121": 3.26, "Si6–Si14": 3.17}, "largest_move_of_a_host_atom_angstrom": {"within 5 Å": 1.57, "beyond": 0.32}, "included_correction_for_periodic_images_eV": 0.06, "near_atoms_angstrom": {"F237": [0.07, -0.05, 0.13], "Si3": [0.01, 1.3, 0.95], "O232": [0.68, 2.42, 0.05], "O221": [2.55, 0.3, -0.84], "O228": [-1.27, -1.29, -2.01], "N142": [-0.52, -2.71, 0.37], "Si181": [-0.31, -2.43, -1.36], "O120": [1.17, 1.26, 2.22], "O121": [1.43, -1.47, 1.92], "N130": [1.38, -2.04, -1.59], "Si153": [2.01, -0.54, -2.15], "Si2": [-2.18, 1.42, 1.59], "O217": [0.88, 0.35, -2.92], "O208": [-1.88, 1.35, -2.07], "H122": [-2.67, 1.66, 0.22], "Si6": [0.97, -2.89, 1.22], "Si14": [1.33, -0.33, 3.06], "Si156": [2.39, -2.98, -0.51], "Si23": [-0.68, -0.6, 4.18], "Si26": [3.31, -0.53, 4.24], "Si15": [1.23, -4.67, 2.67]}}, "change of HSE06's formation energy in a cell of twice the area, eV": -0.13, "higher_forms_without_the_electronic_search": {"r²SCAN": [{"eV_higher": 0.24, "net_spin_moment_mu_B": 0, "new_bonds_angstrom": {"Si2–O233": 1.85, "Si3–F237": 1.58}, "broken_bonds_angstrom": {"Si2–Si3": 3.74}}, {"eV_higher": 0.36, "net_spin_moment_mu_B": 0, "new_bonds_angstrom": {"Si2–O233": 1.85, "Si3–Si12": 2.22, "Si3–F237": 1.61, "Si6–O121": 1.62, "Si14–O120": 1.66}, "broken_bonds_angstrom": {"Si2–Si3": 3.87, "Si3–O121": 3.64, "Si6–Si14": 3.1, "Si12–O120": 3.07}}, {"eV_higher": 0.58, "net_spin_moment_mu_B": 0, "new_bonds_angstrom": {"Si1–F237": 1.77, "Si11–F237": 1.81}, "broken_bonds_angstrom": {"Si1–Si11": 3.42}}, {"eV_higher": 1.06, "net_spin_moment_mu_B": 0, "new_bonds_angstrom": {"Si3–O208": 1.85, "Si3–F237": 1.57, "Si6–O121": 1.65, "Si14–O120": 1.67}, "broken_bonds_angstrom": {"Si3–O120": 3.12, "Si3–O121": 3.9, "Si6–Si14": 3.17}}]}}, {"charge": "0", "formation_energy_eV": {"HSE06": -3.36, "HISS": -3.66, "r²SCAN": -3.65}, "in_HSE06": {"net_spin_moment_mu_B": 1, "atoms": [{"atom": "F237", "bonds_angstrom": {"Si3": 1.596}, "iao_charge": -0.54}, {"atom": "Si12", "bonds_angstrom": {"Si22": 2.32, "Si24": 2.338, "Si5": 2.361}, "bond_angles_degrees": [110.6, 113.6, 130.3], "iao_charge": -0.12, "iao_charge_in_the_clean_stack": 0.45}, {"atom": "Si3", "bonds_angstrom": {"F237": 1.596, "O232": 1.598, "O120": 1.629, "Si2": 2.3}, "bond_angles_degrees": [98.1, 104.4, 106.0, 109.2, 118.2, 119.8], "iao_charge": 1.46, "iao_charge_in_the_clean_stack": 1.41}, {"atom": "O121", "bonds_angstrom": {"Si14": 1.608, "Si6": 1.625}, "bond_angles_degrees": [149.4], "iao_charge": -0.91, "iao_charge_in_the_clean_stack": -0.89}, {"atom": "Si6", "bonds_angstrom": {"O121": 1.625, "N142": 1.732, "Si156": 2.249, "Si15": 2.27}, "bond_angles_degrees": [97.2, 99.9, 108.2, 112.8, 114.7, 121.3], "iao_charge": 0.79, "iao_charge_in_the_clean_stack": 0.31}, {"atom": "Si14", "bonds_angstrom": {"O121": 1.608, "O120": 1.649, "Si26": 2.308, "Si23": 2.33}, "bond_angles_degrees": [103.8, 104.6, 106.8, 111.6, 112.5, 116.8], "iao_charge": 1.03, "iao_charge_in_the_clean_stack": 0.51}, {"atom": "O120", "bonds_angstrom": {"Si3": 1.629, "Si14": 1.649}, "bond_angles_degrees": [125.6], "iao_charge": -0.9, "iao_charge_in_the_clean_stack": -0.92}], "new_bonds_angstrom": {"Si3–F237": 1.6, "Si6–O121": 1.63, "Si14–O120": 1.65}, "broken_bonds_angstrom": {"Si3–O121": 3.32, "Si6–Si14": 3.12, "Si12–O120": 2.87}, "largest_move_of_a_host_atom_angstrom": {"within 5 Å": 1.72, "beyond": 0.32}, "hirshfeld_spins": {"Si12": 0.45}, "hyperfine_couplings_MHz": [{"atom": "Si12", "isotope": "Si-29", "isotropic": -108.2, "principal_values": [-241.3, -41.9, -41.2]}, {"atom": "Si6", "isotope": "Si-29", "isotropic": -84.7, "principal_values": [-94.8, -80.1, -79.3]}, {"atom": "Si5", "isotope": "Si-29", "isotropic": -64.3, "principal_values": [-73.4, -61.1, -58.6]}, {"atom": "Si15", "isotope": "Si-29", "isotropic": 21.3, "principal_values": [19.3, 20.7, 23.8]}], "localised_orbitals": [{"eV": 0.49, "spin": "up", "filling": 1.0, "share_on_the_near_atoms": 0.65, "largest_shares": {"Si12": 0.38, "Si15": 0.06}}], "included_correction_for_periodic_images_eV": 0.0, "near_atoms_angstrom": {"F237": [0.0, 0.0, 0.0], "Si3": [0.14, 1.25, 0.98], "O232": [0.77, 2.43, 0.11], "O120": [1.27, 0.92, 2.11], "O221": [2.55, 0.31, -0.84], "O228": [-1.29, -1.33, -2.04], "N142": [-0.53, -2.72, 0.37], "Si181": [-0.32, -2.44, -1.36], "N130": [1.37, -2.04, -1.59], "O121": [1.53, -1.62, 1.91], "Si153": [2.0, -0.54, -2.13], "Si2": [-2.07, 1.41, 1.61], "O217": [0.88, 0.35, -2.92], "H122": [-2.61, 1.61, 0.25], "O208": [-1.91, 1.33, -2.11], "Si14": [1.37, -0.46, 3.0], "Si6": [0.96, -2.97, 1.21], "Si156": [2.38, -3.02, -0.53], "Si23": [-0.64, -0.64, 4.17], "Si12": [1.29, 3.69, 2.88], "Si5": [0.68, 5.15, 1.12], "Si22": [-0.53, 3.27, 4.25], "Si26": [3.31, -0.56, 4.25], "Si15": [1.2, -4.68, 2.68], "Si24": [3.35, 3.36, 3.93]}}, "change of HSE06's formation energy in a cell of twice the area, eV": -0.01, "higher_forms_without_the_electronic_search": {"r²SCAN": [{"eV_higher": 1.67, "net_spin_moment_mu_B": 1, "new_bonds_angstrom": {"Si1–F237": 1.65}, "broken_bonds_angstrom": {"Si1–Si13": 3.21}}]}}, {"charge": "−1", "formation_energy_eV": {"HSE06": -2.23, "HISS": -2.21, "r²SCAN": -2.77}, "in_HSE06": {"net_spin_moment_mu_B": 0, "atoms": [{"atom": "F237", "bonds_angstrom": {"Si3": 1.662}, "iao_charge": -0.57}, {"atom": "Si2", "bonds_angstrom": {"H122": 1.469, "O121": 1.643, "Si10": 2.311, "Si11": 2.339}, "bond_angles_degrees": [89.1, 99.4, 108.2, 115.6, 118.4, 118.9], "iao_charge": 0.69, "iao_charge_in_the_clean_stack": 0.04}, {"atom": "Si3", "bonds_angstrom": {"O121": 1.643, "F237": 1.662, "O232": 1.665, "O120": 1.717, "Si14": 2.405}, "iao_charge": 1.53, "iao_charge_in_the_clean_stack": 1.41}, {"atom": "Si14", "bonds_angstrom": {"Si6": 2.332, "Si26": 2.366, "Si23": 2.367, "Si3": 2.405}, "bond_angles_degrees": [100.0, 102.7, 103.2, 108.7, 118.0, 120.6], "iao_charge": -0.13, "iao_charge_in_the_clean_stack": 0.51}, {"atom": "O121", "bonds_angstrom": {"Si2": 1.643, "Si3": 1.643}, "bond_angles_degrees": [132.2], "iao_charge": -0.94, "iao_charge_in_the_clean_stack": -0.89}], "new_bonds_angstrom": {"Si2–O121": 1.64, "Si3–Si14": 2.4, "Si3–F237": 1.66}, "broken_bonds_angstrom": {"Si2–Si3": 3.0, "Si14–O121": 3.03}, "largest_move_of_a_host_atom_angstrom": {"within 5 Å": 2.4, "beyond": 0.24}, "included_correction_for_periodic_images_eV": 0.06, "near_atoms_angstrom": {"F237": [-0.01, 0.0, 0.04], "Si3": [0.74, 1.05, 1.09], "O232": [0.76, 2.24, -0.08], "O121": [-0.57, 1.54, 1.95], "O228": [-1.27, -1.3, -2.01], "O221": [2.6, 0.32, -0.72], "Si181": [-0.31, -2.39, -1.28], "N142": [-0.53, -2.69, 0.43], "N130": [1.39, -2.01, -1.5], "H122": [-2.43, 1.57, 0.25], "Si153": [2.02, -0.51, -2.03], "Si14": [1.28, -0.78, 2.55], "O217": [0.92, 0.38, -2.85], "Si2": [-2.18, 1.38, 1.69], "O208": [-1.91, 1.37, -2.11], "Si6": [0.94, -2.78, 1.4], "O120": [1.92, 1.91, 2.0], "Si11": [-2.51, -0.74, 2.62], "Si23": [-0.58, -0.7, 4.01], "Si10": [-2.55, 3.23, 3.02], "Si26": [3.13, -0.65, 4.02]}}, "change of HSE06's formation energy in a cell of twice the area, eV": -0.01, "higher_forms_without_the_electronic_search": {"r²SCAN": [{"eV_higher": 0.35, "net_spin_moment_mu_B": 0, "new_bonds_angstrom": {"Si3–F237": 1.69}}, {"eV_higher": 0.89, "net_spin_moment_mu_B": 0, "new_bonds_angstrom": {"Si2–F237": 1.78}}, {"eV_higher": 0.98, "net_spin_moment_mu_B": 0, "new_bonds_angstrom": {"Si1–F237": 1.73}}, {"eV_higher": 2.49, "net_spin_moment_mu_B": 0, "new_bonds_angstrom": {"Si3–F237": 1.98, "Si14–F237": 1.66, "O121–Si153": 1.79}, "broken_bonds_angstrom": {"Si14–O121": 3.98}}]}}], "agreement_of_the_functionals": {"formation_energies_of_one_sign": "3 of 3"}, "run_times": ["r²SCAN relaxation in our DFT code, 19 runs (236 to 237 atoms): 60 to 826 s each on 16 vCPUs (AMD EPYC, AMD EPYC 9755, Intel Xeon, Intel Xeon 6975P-C).", "search of the defect's forms with the learned potential PET-MAD, 2 runs (237 atoms): 382 to 423 s each on 16 vCPUs (Intel Xeon).", "r²SCAN single point with a search for lower states in our DFT code, 4 runs (236 to 237 atoms): 93 to 344 s each on 16 vCPUs (AMD EPYC, Intel Xeon).", "r²SCAN rough single points on the proposed forms in our DFT code, 7 runs (237 atoms): 72 to 238 s each on 16 vCPUs (AMD EPYC, AMD EPYC 9755, Intel Xeon).", "relaxations with a learned potential, and not DFT, 4 runs (237 atoms): 7 to 15 s each on one shared H100.", "r²SCAN relaxation in our DFT code, 2 runs (236 to 237 atoms): 11 to 23 s each on one H100.", "r²SCAN single point with a search for lower states in our DFT code (237 atoms): 15 s on one H100.", "HSE06 relaxation in our DFT code (236 atoms): 245 s on 16 vCPUs (AMD EPYC).", "HSE06 single point with a search for lower states in our DFT code (236 atoms): 29 s on one H200.", "HSE06 relaxation in our DFT code, 6 runs (237 to 473 atoms): 15 to 62 s each on one H100.", "HSE06 single point with a search for lower states in our DFT code, 4 runs (237 atoms): 30 to 38 s each on one H100.", "HISS single point with a search for lower states in our DFT code, 3 runs (237 atoms): 45 to 89 s each on one H100.", "HISS single point with a search for lower states in our DFT code (236 atoms): 48 s on one H200.", "TASK single point with a search for lower states in our DFT code, 3 runs (237 atoms): 11 to 13 s each on one H100.", "TASK single point with a search for lower states in our DFT code (236 atoms): 90 s on 16 vCPUs (AMD EPYC).", "HSE06 relaxation in our DFT code (472 atoms): 36 s on one H200."]}